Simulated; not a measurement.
{"formula": "AlPS4", "space_group": "P2_1/c", "property": "electric field gradients and quadrupole couplings", "method": {"name": "r²SCAN+rVV10", "program": "dft", "known_error": "In our tests on 74 crystals, 83 quadrupole couplings of various elements lay typically 10% from the measured ones, and within 25% four times in five, though small ones can be far off."}, "notes": ["The gradients are for atoms at rest. Vzz is the tensor's principal value of largest size. A coupling is the size of eQVzz/h, for the isotope's tabulated quadrupole moment Q (Stone, IAEA, INDC(NDS)-0833, 2021). A site's number counts its element's sites in the structure's order.", "The remaining notes are on the crystal's structure and ground state.", "The gap in r²SCAN+rVV10 is typically 20 to 30% too narrow, by our tests."], "structure": {"cell": {"a": 8.266, "b": 7.828, "c": 11.798, "beta": 133.36}, "sites": [["Al", "4e", 0.12, 0.032, 0.3854], ["P", "4e", 0.1389, 0.24, 0.6504], ["S", "4e", 0.2009, 0.7321, 0.9916], ["S", "4e", 0.2423, 0.2319, 0.0352], ["S", "4e", 0.2498, 0.0187, 0.7778], ["S", "4e", 0.2755, 0.0424, 0.2855]], "relaxed_in": "r²SCAN+rVV10", "starting_structure": "a guess, made by putting other elements into another crystal's structure, and relaxing or resizing it with learned potentials"}, "values": {"sites": {"Al": {"Vzz_1e21_V_per_m2": 1.21, "asymmetry": 0.51, "Vzz_axis": "at 57° to its shortest bond (to S)", "isotope": "27Al", "quadrupole_coupling_size_MHz": 4.29, "highest_NQR_line_MHz": 1.23}, "P": {"Vzz_1e21_V_per_m2": 0.52, "asymmetry": 0.62}, "S1": {"Vzz_1e21_V_per_m2": 18.0, "asymmetry": 0.47, "isotope": "33S", "quadrupole_coupling_size_MHz": 30.2, "highest_NQR_line_MHz": 15.7}, "S2": {"Vzz_1e21_V_per_m2": 18.1, "asymmetry": 0.61, "isotope": "33S", "quadrupole_coupling_size_MHz": 30.3, "highest_NQR_line_MHz": 16.1}, "S3": {"Vzz_1e21_V_per_m2": 18.1, "asymmetry": 0.53, "isotope": "33S", "quadrupole_coupling_size_MHz": 30.3, "highest_NQR_line_MHz": 15.9}, "S4": {"Vzz_1e21_V_per_m2": 17.7, "asymmetry": 0.63, "isotope": "33S", "quadrupole_coupling_size_MHz": 29.7, "highest_NQR_line_MHz": 15.8}}}, "ground_state": {"method": "r²SCAN+rVV10", "program": "dft", "energy_above_hull_meV_per_atom": 0, "magnetic_order": "none"}, "notes_on_the_results": {"notes": ["By Löwdin's projections, Al's p orbital along the axis of Vzz holds 0.51 electrons, and the two across it 0.55 each on average. These counts move charge from anions to cations, so they compare only between sites with like neighbours, and to about 0.03 electron. In our tests an imbalance of under 0.2 electron followed the gradient poorly."]}, "run_times": {"this_property": ["r²SCAN+rVV10 single point with electric field gradients (24 atoms, 90 k-points): 12 s on 16 vCPUs (AMD EPYC).", "r²SCAN+rVV10 single point (24 atoms, 90 k-points): 23 s on 16 vCPUs (AMD EPYC).", "Together these used 9.3 vCPU-minutes."]}}